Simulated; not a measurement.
{"formula": "Cs2VF6", "space_group": "Immm", "property": "magnetic ordering temperature, exchange couplings and magnons", "method": {"name": "r²SCAN+U (U = 1 eV on V) fit to collinear orders' energies, with a classical Monte Carlo", "program": "The DFT code and UppASD 6.0.2", "known_error": "On oxides and fluorides with a U it was mostly too low, and came within a quarter of the measured ordering temperature for 7 of 9 in our first test but only 1 of 11 in a second, where it gave 0.1 to 2 times the measured one, and it was far too high for a ferromagnetic iodide."}, "notes": ["These values belong to the calculated collinear order, which may well not be the real one, and another order would have others.", "The couplings are from the energies of collinear orders, with the relaxed crystal held. 16 runs were made, in cells of up to 36 atoms. The k-meshes have 12 to 30 points.", "The remaining notes are on the crystal's structure and ground state.", "In our tests on five chlorides and bromides, the gap in r²SCAN with a U was up to 1.5 eV too narrow. We have tested no fluoride, whose gap may be several eV too narrow.", "r²SCAN+U can choose the wrong magnetic order, or give one to a crystal that really has none.", "A U can give moments to a compound with one d electron that really has none, as it does the metal SrVO₃, and VO₂, whose ions really pair.", "With a U, an order of the d orbitals can distort a crystal far more than it really does."], "caution": "The crystal's structure or ground state is in some doubt; see the notes after the results.", "values": {"curie_temperature_K": null}, "structure": {"cell": {"a": 6.29, "b": 6.319, "c": 9.144}, "sites": [["Cs", "4i", 0, 0, 0.2495], ["V", "2b", 0, 0.5, 0.5], ["F", "4j", 0.5, 0, 0.2045], ["F", "8n", 0.2962, 0.2089, 0]], "relaxed_in": "r²SCAN+U (U = 1 eV on V)", "starting_structure": "a calculated one from the Materials Cloud three-dimensional crystals database, as copied in the data set Massive Atomic Diversity"}, "ground_state": {"method": "r²SCAN+U", "program": "dft", "energy_above_hull_meV_per_atom": 0, "magnetic_order": "ferromagnetic", "kind_of_order_is_decided_in_this_method": false}, "notes_on_the_results": {"notes": ["They are fitted to E = −Σ J e·e over pairs of unit vectors, so a positive J favours parallel spins. There are 5 couplings, out to 9.1 Å, which take in those of longer bonds. Of the couplings, 2 are too small to tell from none, and taken as none. The fit misses the energies by 0.00 meV per spin, where those energies span 0.06 meV per spin. The spins are V 1.0 μB, by the orders' net moments.", "No coupling reaches 0.01 meV, so its spins are as good as free, and there are no values.", "The remaining notes are on the crystal's structure and ground state.", "The crystal's structure is within 0.1 Å of space group I4/mmm.", "The crystal's relaxation began in space group Fm-3m with 9 atoms in the primitive cell, and didn't keep that symmetry.", "The magnetic order is undecided, since the lowest states are too close to rank with confidence.", "The gap depends on the order: in r²SCAN+U and on the same k-points, another state, with opposed spins and no net moment, has a gap that is 0.08 eV wider."]}, "run_times": {"this_property": ["r²SCAN+U single point, 14 runs (spin-polarised): from 13 s (18 atoms, 24 k-points) to 40 s (36 atoms, 12 k-points) on 4 vCPUs (AMD EPYC), summing to 5.0 min.", "r²SCAN+U single point, 2 runs (36 atoms, 16 k-points, spin-polarised): 8 to 15 s each on 16 vCPUs (AMD EPYC).", "Together these used 26 vCPU-minutes."]}}